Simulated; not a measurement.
{"formula": "CaIr3Si2", "space_group": "P6/mmm", "property": "plasma frequency and Fermi velocity", "method": {"name": "r²SCAN", "program": "The DFT code and BoltzTraP2 26.3.1", "known_error": "In our tests on 28 metals, its plasma frequencies missed the measured ones by 13% in the median and were mostly too high, most of all in the magnets Fe and FeSn, at 1.7 and 2.6 times the measured."}, "notes": ["BoltzTraP2 interpolated the bands from 7200 irreducible k-points. The sums over the Fermi surface are at 300 K, without spin–orbit coupling. The plasma frequency is Drude's, unscreened. All electrons are taken to have one mean free path λ, which isn't calculated. Correlations that make electrons heavier are left out."], "structure": {"cell": {"a": 5.59, "c": 3.61}, "sites": [["Ca", "1a", 0, 0, 0], ["Ir", "3g", 0.5, 0, 0.5], ["Si", "2c", "1/3", "2/3", 0]], "relaxed_in": "r²SCAN", "starting_structure": "a calculated one from the Alexandria database"}, "values": {"plasma_frequency_eV": 6.37, "rms_fermi_velocity_1e5_m_per_s": 8.62, "resistivity_times_mean_free_path_1e-16_ohm_m2": 11.2, "lowest_plasma_frequency_eV": 3.52, "highest_plasma_frequency_eV": 9.84, "resistivity_times_mean_free_path_along_best_axis_1e-16_ohm_m2": 5.07, "resistivity_times_mean_free_path_along_worst_axis_1e-16_ohm_m2": 28.5}, "ground_state": {"method": "r²SCAN", "program": "dft", "energy_above_hull_meV_per_atom": 62, "magnetic_order": "none"}, "notes_on_the_results": {"notes": ["The plasma frequency is 3.52 eV in the ab plane and 9.84 along c, with a root mean square of 6.37. On their own k-mesh, these sums have 0.34 states per eV and atom at the Fermi level.", "The resistivity times λ is 28.5 × 10⁻¹⁶ Ω m² in the ab plane and 5.07 along c, with a harmonic mean of 11.2."]}, "run_times": {"this_property": ["r²SCAN single point with band energies, 7 runs (6 atoms, 539 k-points): from 12 s (bands at 190 k-points) to 16 s (bands at 320 k-points) on 4 vCPUs (AMD EPYC), summing to 1.7 min.", "r²SCAN single point with band energies, 8 runs (6 atoms, 539 k-points): from 9 s (bands at 1,064 k-points) to 14 s (bands at 1,800 k-points) on 16 vCPUs (AMD EPYC), summing to 97 s.", "BoltzTraP2, band interpolation and Boltzmann transport, 5 runs (6 atoms, 4 bands): from 8 s (190 irreducible k-points) to 82 s (2,808 irreducible k-points) on 4 vCPUs (AMD EPYC), summing to 2.1 min.", "BoltzTraP2, band interpolation and Boltzmann transport (6 atoms, 4 bands, 7,200 irreducible k-points): 5.5 min on 32 vCPUs (AMD EPYC).", "Together these used 3.6 vCPU-hours."]}}